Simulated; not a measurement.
{"formula": "Sc5Co4Ni", "space_group": "P4/mmm", "property": "electric field gradients and quadrupole couplings", "method": {"name": "r²SCAN", "program": "our DFT code", "known_error": "In our tests on 74 crystals, none a known magnet or with a U, 83 quadrupole couplings lay typically 10% from the measured ones, but small ones can be far off, and in four salts with nearly degenerate d orbitals Fe's Mössbauer splittings were mostly 1.6 to 3 times too large."}, "notes": ["The gradients are for atoms at rest. Vzz is the tensor's principal value of largest size. A coupling is the size of eQVzz/h, for the isotope's tabulated quadrupole moment Q (Stone, IAEA, INDC(NDS)-0833, 2021). A site's number counts its element's sites in the structure's order.", "The gradient at Ni is less sure than the known error says. In our repeats of gradients over 0.3 × 10²¹ V/m² that passed our other checks, our DFT code's and VASP's sizes differed by over a quarter at 17 of 48 sites of Ni and 12 of 44 of Ir, against 4% of all others.", "The gradients are those of the magnetic state, whose order, uneven filling of the orbitals or slight distortion can give a site a gradient or an asymmetry that the structure's symmetry forbids. Where it makes a site's atoms differ, the largest is given. An NQR line leaves out the hyperfine field of that order, which would split it.", "The remaining notes are on the crystal's structure and ground state.", "r²SCAN puts the magnetic metals Cr, Fe and Co too low in energy beside many of their compounds, so one that has been made can seem unstable, most of all where that element is among its competing phases.", "r²SCAN can give a metal moments that are too large, or that the real one lacks, and can choose the wrong order."], "caution": "Some of these results are doubtful; see the notes after them.", "values": {"sites": {"Sc1": {"Vzz_1e21_V_per_m2": -0.12, "asymmetry": 0.0, "Vzz_axis": "along c", "isotope": "45Sc", "quadrupole_coupling_size_MHz": 0.64, "highest_NQR_line_MHz": 0.137}, "Sc2": {"Vzz_1e21_V_per_m2": -0.08, "asymmetry": 0.0, "Vzz_axis": "along c", "isotope": "45Sc", "quadrupole_coupling_size_MHz": 0.447, "highest_NQR_line_MHz": 0.096}, "Sc3": {"Vzz_1e21_V_per_m2": 0.57, "asymmetry": 0.0, "Vzz_axis": "along c", "isotope": "45Sc", "quadrupole_coupling_size_MHz": 3.01, "highest_NQR_line_MHz": 0.646}, "Co1": {"Vzz_1e21_V_per_m2": 0.21, "asymmetry": 0.0, "isotope": "59Co", "quadrupole_coupling_size_MHz": 2.17, "highest_NQR_line_MHz": 0.464}, "Co2": {"Vzz_1e21_V_per_m2": 0.44, "asymmetry": 0.0, "isotope": "59Co", "quadrupole_coupling_size_MHz": 4.48, "highest_NQR_line_MHz": 0.96}, "Ni": {"Vzz_1e21_V_per_m2": -0.56, "asymmetry": 0.0, "isotope": "61Ni", "quadrupole_coupling_size_MHz": 2.21, "highest_NQR_line_MHz": 1.11}}}, "structure": {"cell": {"a": 3.146, "c": 15.666}, "sites": [["Sc", "1a", 0, 0, 0], ["Sc", "2g", 0, 0, 0.1996], ["Sc", "2g", 0, 0, 0.3984], ["Co", "2h", 0.5, 0.5, 0.1005], ["Co", "2h", 0.5, 0.5, 0.3024], ["Ni", "1d", 0.5, 0.5, 0.5]], "relaxed_in": "r²SCAN", "starting_structure": "a calculated one from the Open Quantum Materials Database"}, "ground_state": {"method": "r²SCAN", "program": "our DFT code", "energy_above_hull_meV_per_atom": 4, "magnetic_order": "ferromagnetic"}, "notes_on_the_results": {"notes": ["At Sc1, a coarser mesh of k-points changes the gradient by 15%.", "At Sc2, a coarser mesh of k-points changes the gradient by 38%.", "At Co1, Co2 and Ni, a coarser mesh of k-points may change the gradient by up to a quarter, or by 0.04 × 10²¹ V/m² where it is small."]}, "run_times": {"this_property": ["Our DFT code, r²SCAN single point with electric field gradients, 2 runs (10 atoms, spin-polarised): 46 s (1,176 k-points) and 1.7 min (2,592 k-points) on 16 vCPUs (AMD EPYC)."]}}